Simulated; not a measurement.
{"material": "amorphous Si₀.₇Zr₀.₃O₂ on Si", "family": "amorphous insulators on silicon, germanium and other cubic channels", "design": {"channel": "Si", "host": "Si", "guest": "Zr", "share": 0.3, "nitrogen": 0}, "what": "one periodic stack of amorphous Si₀.₇Zr₀.₃O₂ and Si(001), with two interfaces", "formula": "Zr12O96Si116", "method": "A stack is periodic, with two abrupt interfaces on Si(001), and has no native oxide, interlayer, hydrogen or fixed charge. The insulator has just enough extra anions to take the electrons of the faces' cut bonds. The insulator was melted and quenched between the faces by the learned potential PET-MAD, with every mass set to 25 u, under restraints that keep the channel whole, its back bonds free of anions, the anions apart and the film unpolarised. Then r²SCAN relaxed it for up to about eight steps at one k-point, with the channel's inner planes held, and lined up the two sides by the potentials at their atoms. The insulator's edges are medians over 6 cells of the glass alone, which PET-MAD quenched and r²SCAN relaxed. They are from PBE0 with 1/ε∞ of exact exchange, in one snapshot of PET-MAD's zero-point and 300 K vibrations. The channel's edges are HSE06's at r²SCAN's lattice, with the valence edge raised as spin–orbit coupling raises r²SCAN's. The code is our DFT code, but for the channel's lattice and spin–orbit shift and the glass's ε∞, which are VASP's.", "check_against_measurements": {"summary": "This method failed its check, against internal photoemission from one group on 12 channels and photoemission from seven groups on silicon. Between channels, a change in the insulator's conduction edge over the channel's valence edge was 0.68 eV off (root mean square), where 0.5 was allowed and predicting no change gives 0.70. A change of insulator was 0.69 eV off for electrons, against 0.64, and 0.87 for holes, against 0.92. Without silica, both were about twice as far off as predicting no change. Against internal photoemission, the conduction edges of insulators other than silica lay 0.5 eV too low on silicon, on average, and 0.5 eV too high on germanium. Barriers for holes were 0.7 eV too high on average, and Al₂O₃'s and HfO₂'s on silicon 0.9 to 2.3 eV too high. Nine of the alloy channels weren't compared, SiGe among them. The channel's gap, which the barrier for electrons subtracts, is unchecked, as are the density, the permittivity and the bonds.", "properties": {}}, "caveats": ["The potential feels no long-range field, and it sets where the ions near the interface end up, and so the interface's dipole. Melting eight pairs again in r²SCAN moved their mean barriers by up to 0.7 eV, and the standard errors leave that out.", "A stack has a gap if r²SCAN gives it over 0.3 eV at its one k-point. The others are averaged in, and the mean is unsound if they are the majority.", "By our own rule, a cell is partly crystallised if its cations' strongest Bragg peak is over half a perfect crystal's. Glassy ones have 0.15 to 0.4 of it, and some lie between.", "The hybrid's gaps of these glasses can miss those of real films by about 2 eV either way. Silica's is 9.9 eV against a measured 8.9 (Afanas'ev and Stesmans, 2000)."], "against_photoemission": "This very pair wasn't compared. In the check's SiO₂ on Si, the insulator's conduction edge over the channel's valence edge is 0.11 eV below the median of 3 series of measurements (whose values span 0.2 eV), and the barrier for holes is 1.13 eV above the median of 5 series of measurements (whose values span 0.5 eV). This design may miss by another amount.", "this_stack": {"electron_barrier_ev": 2.84, "hole_barrier_ev": 4.234, "r2scan_gap_at_one_k_point_ev": 1.236}, "mean_of_all_stacks": {"electron_barrier_ev": 2.273, "hole_barrier_ev": 4.801, "percent_with_a_gap": 100.0}, "partly_crystallised": false, "strongest_bragg_peak_of_the_cations": 0.184, "mean_atom_of_the_channel_faces": {"bonds_to_insulator_anions": 2.0, "bonds_to_insulator_cations": 0.0, "bonds_along_the_face": 0.0, "share_with_under_four_bonds": 0.0}, "largest_force_left_ev_angstrom": 0.044, "quench_ps": 13.8, "structure_from_learned_potential": {"lattice_angstrom": [[10.88, 0.0, 0.0], [0.0, 10.88, 0.0], [0.0, 0.0, 32.492]], "sites_fractional": [["Si", 0.9708, 0.9808, 0.418], ["Si", 0.2769, 0.2824, 0.4152], ["Si", 0.0195, 0.5208, 0.4164], ["Si", 0.2234, 0.7305, 0.4234], ["Si", 0.5016, 0.049, 0.4236], ["Si", 0.7298, 0.2251, 0.414], ["Si", 0.4938, 0.4751, 0.4191], ["Si", 0.7571, 0.7815, 0.4169], ["Si", 0.1261, 0.3804, 0.3756], ["Si", 0.3747, 0.137, 0.3737], ["Si", 0.1257, 0.8774, 0.3801], ["Si", 0.3785, 0.6284, 0.3825], ["Si", 0.6258, 0.3722, 0.3743], ["Si", 0.8719, 0.1197, 0.374], ["Si", 0.6082, 0.8888, 0.3804], ["Si", 0.8676, 0.6285, 0.3787], ["Si", 0.0006, 0.2501, 0.3353], ["Si", 0.2494, 0.0002, 0.3363], ["Si", 1.0, 0.7513, 0.3364], ["Si", 0.2555, 0.5056, 0.3358], ["Si", 0.5024, 0.252, 0.3322], ["Si", 0.7429, 0.9964, 0.3344], ["Si", 0.4973, 0.7523, 0.3375], ["Si", 0.7513, 0.5015, 0.3352], ["Si", 0.125, 0.125, 0.293], ["Si", 0.375, 0.375, 0.293], ["Si", 0.125, 0.625, 0.293], ["Si", 0.375, 0.875, 0.293], ["Si", 0.625, 0.125, 0.293], ["Si", 0.875, 0.375, 0.293], ["Si", 0.625, 0.625, 0.293], ["Si", 0.875, 0.875, 0.293], ["Si", 0.0, 0.0, 0.2511], ["Si", 0.25, 0.25, 0.2511], ["Si", 0.0, 0.5, 0.2511], ["Si", 0.25, 0.75, 0.2511], ["Si", 0.5, 0.0, 0.2511], ["Si", 0.75, 0.25, 0.2511], ["Si", 0.5, 0.5, 0.2511], ["Si", 0.75, 0.75, 0.2511], ["Si", 0.125, 0.375, 0.2093], ["Si", 0.375, 0.125, 0.2093], ["Si", 0.125, 0.875, 0.2093], ["Si", 0.375, 0.625, 0.2093], ["Si", 0.625, 0.375, 0.2093], ["Si", 0.875, 0.125, 0.2093], ["Si", 0.625, 0.875, 0.2093], ["Si", 0.875, 0.625, 0.2093], ["Si", 0.0, 0.25, 0.1674], ["Si", 0.25, 0.0, 0.1674], ["Si", 0.0, 0.75, 0.1674], ["Si", 0.25, 0.5, 0.1674], ["Si", 0.5, 0.25, 0.1674], ["Si", 0.75, 0.0, 0.1674], ["Si", 0.5, 0.75, 0.1674], ["Si", 0.75, 0.5, 0.1674], ["Si", 0.125, 0.125, 0.1256], ["Si", 0.375, 0.375, 0.1256], ["Si", 0.125, 0.625, 0.1256], ["Si", 0.375, 0.875, 0.1256], ["Si", 0.625, 0.125, 0.1256], ["Si", 0.875, 0.375, 0.1256], ["Si", 0.625, 0.625, 0.1256], ["Si", 0.875, 0.875, 0.1256], ["Si", 0.9981, 0.0027, 0.082], ["Si", 0.2491, 0.2492, 0.0832], ["Si", 0.999, 0.5008, 0.0854], ["Si", 0.2469, 0.7513, 0.0846], ["Si", 0.4968, 0.0024, 0.0847], ["Si", 0.748, 0.2538, 0.0825], ["Si", 0.4997, 0.5001, 0.0828], ["Si", 0.7484, 0.752, 0.0839], ["Si", 0.122, 0.3766, 0.0437], ["Si", 0.3712, 0.1225, 0.0411], ["Si", 0.1225, 0.8725, 0.0413], ["Si", 0.3696, 0.6246, 0.0433], ["Si", 0.6227, 0.3794, 0.0386], ["Si", 0.8749, 0.1311, 0.0396], ["Si", 0.621, 0.8771, 0.0436], ["Si", 0.8734, 0.6245, 0.044], ["Si", 0.9756, 0.2874, 0.0001], ["Si", 0.2666, 0.9752, 0.9998], ["Si", 0.022, 0.7178, 0.0028], ["Si", 0.2294, 0.5144, 0.0017], ["Si", 0.5186, 0.2242, 0.0008], ["Si", 0.7255, 0.0201, 0.0023], ["Si", 0.4724, 0.7724, 0.0044], ["Si", 0.7674, 0.4954, 0.9986], ["O", 0.3686, 0.3207, 0.8647], ["Si", 0.0661, 0.4132, 0.6819], ["O", 0.1257, 0.9665, 0.7235], ["O", 0.7249, 0.4151, 0.6107], ["O", 0.7234, 0.4724, 0.6848], ["O", 0.9761, 0.0213, 0.5644], ["Si", 0.2285, 0.8436, 0.6021], ["Si", 0.281, 0.2759, 0.6603], ["O", 0.7142, 0.8849, 0.689], ["O", 0.5308, 0.7044, 0.965], ["O", 0.1389, 0.7447, 0.7535], ["O", 0.4749, 0.9958, 0.5642], ["O", 0.8586, 0.7436, 0.5183], ["O", 0.5823, 0.5061, 0.4583], ["Si", 0.0921, 0.57, 0.8485], ["O", 0.727, 0.5713, 0.9565], ["Si", 0.7095, 0.747, 0.5103], ["O", 0.6013, 0.0442, 0.7568], ["O", 0.8715, 0.3914, 0.9889], ["O", 0.6807, 0.1794, 0.861], ["O", 0.3296, 0.2257, 0.6153], ["Si", 0.7265, 0.8453, 0.6419], ["Si", 0.8873, 0.3624, 0.4833], ["O", 0.656, 0.86, 0.5361], ["O", 0.0129, 0.9857, 0.9051], ["O", 0.8232, 0.4741, 0.7592], ["O", 0.5566, 0.2319, 0.602], ["O", 0.9514, 0.5665, 0.8287], ["O", 0.9302, 0.5893, 0.5804], ["O", 0.2076, 0.1584, 0.6798], ["O", 0.5705, 0.393, 0.5294], ["O", 0.2787, 0.7933, 0.8156], ["O", 0.553, 0.9101, 0.8468], ["O", 0.9279, 0.1795, 0.8538], ["Si", 0.1316, 0.3293, 0.7672], ["O", 0.6335, 0.3149, 0.7285], ["Si", 0.6062, 0.6239, 0.9322], ["O", 0.0163, 0.3618, 0.7971], ["O", 0.4831, 0.742, 0.5771], ["O", 0.8752, 0.1021, 0.7161], ["Si", 0.6448, 0.49, 0.5038], ["O", 0.1196, 0.6242, 0.4306], ["Si", 0.226, 0.7373, 0.518], ["O", 0.8513, 0.3261, 0.9041], ["O", 0.9809, 0.4519, 0.4588], ["O", 0.9987, 0.0358, 0.4631], ["O", 0.3179, 0.6303, 0.5333], ["O", 0.381, 0.3813, 0.4316], ["Si", 0.3754, 0.6387, 0.5805], ["O", 0.8722, 0.8715, 0.4274], ["O", 0.2314, 0.8482, 0.5508], ["O", 0.7856, 0.1916, 0.6495], ["O", 0.3693, 0.6375, 0.7623], ["O", 0.5402, 0.1197, 0.6734], ["Zr", 0.8236, 0.5457, 0.6344], ["O", 0.2034, 0.0233, 0.9575], ["O", 0.3357, 0.0854, 0.7415], ["Si", 0.3916, 0.328, 0.8157], ["Si", 0.1971, 0.0963, 0.7251], ["Si", 0.6948, 0.4529, 0.7333], ["O", 0.2533, 0.7775, 0.4708], ["O", 0.8485, 0.8968, 0.6192], ["Si", 0.5316, 0.7663, 0.8589], ["O", 0.1042, 0.452, 0.8789], ["O", 0.6239, 0.1332, 0.4331], ["Zr", 0.0387, 0.1076, 0.5161], ["Zr", 0.3987, 0.3874, 0.9198], ["O", 0.4645, 0.4551, 0.8072], ["Si", 0.9135, 0.1641, 0.6727], ["Si", 0.0622, 0.8738, 0.7563], ["Zr", 0.4485, 0.0707, 0.6211], ["O", 0.396, 0.7431, 0.8809], ["O", 0.7835, 0.0213, 0.8028], ["Si", 0.5513, 0.8726, 0.5715], ["O", 0.7285, 0.6996, 0.6352], ["Zr", 0.9339, 0.9948, 0.8365], ["O", 0.1853, 0.3878, 0.6526], ["Si", 0.9765, 0.9654, 0.6107], ["Zr", 0.6507, 0.303, 0.6523], ["Zr", 0.0354, 0.2908, 0.8979], ["Zr", 0.6026, 0.067, 0.819], ["Si", 0.2599, 0.7866, 0.8648], ["O", 0.0447, 0.2547, 0.9576], ["O", 0.3734, 0.8747, 0.9876], ["O", 0.3784, 0.2379, 0.5212], ["O", 0.314, 0.9424, 0.6252], ["O", 0.0847, 0.8624, 0.6142], ["O", 0.1853, 0.5703, 0.8091], ["O", 0.8467, 0.8592, 0.8646], ["O", 0.272, 0.701, 0.6108], ["O", 0.6081, 0.907, 0.6175], ["O", 0.2325, 0.2084, 0.4562], ["O", 0.7925, 0.3723, 0.8279], ["Si", 0.9575, 0.665, 0.5418], ["O", 0.5284, 0.5085, 0.9159], ["O", 0.7708, 0.9591, 0.9593], ["O", 0.1145, 0.1872, 0.7539], ["O", 0.9658, 0.2766, 0.5135], ["O", 0.1228, 0.4237, 0.7286], ["O", 0.8068, 0.2783, 0.4527], ["O", 0.3954, 0.3085, 0.6907], ["O", 0.6928, 0.7536, 0.4613], ["O", 0.4777, 0.2118, 0.8003], ["O", 0.9945, 0.0735, 0.6442], ["O", 0.4116, 0.5011, 0.5925], ["Zr", 0.8796, 0.8683, 0.9229], ["O", 0.9168, 0.8559, 0.7485], ["O", 0.0684, 0.9351, 0.8025], ["Si", 0.2425, 0.6853, 0.7829], ["O", 0.234, 0.9191, 0.885], ["Si", 0.8953, 0.449, 0.8021], ["O", 0.2138, 0.0703, 0.5174], ["O", 0.7913, 0.4576, 0.504], ["O", 0.2638, 0.3326, 0.7902], ["O", 0.086, 0.6787, 0.5206], ["O", 0.127, 0.6183, 0.9903], ["Si", 0.3194, 0.1382, 0.4912], ["Si", 0.4935, 0.583, 0.7842], ["Si", 0.1604, 0.0243, 0.9098], ["O", 0.9798, 0.2917, 0.6817], ["O", 0.1667, 0.1586, 0.89], ["O", 0.9826, 0.5238, 0.6658], ["O", 0.4183, 0.0495, 0.4661], ["O", 0.6333, 0.7176, 0.8938], ["O", 0.623, 0.1221, 0.9898], ["O", 0.4645, 0.2632, 0.9562], ["O", 0.9642, 0.7529, 0.9583], ["Si", 0.8007, 0.2649, 0.8624], ["O", 0.6446, 0.6237, 0.5258], ["O", 0.2778, 0.4579, 0.9585], ["Zr", 0.4454, 0.3337, 0.5676], ["Zr", 0.776, 0.9716, 0.7376], ["Zr", 0.487, 0.1814, 0.7295], ["O", 0.141, 0.6945, 0.8738], ["O", 0.5432, 0.6818, 0.818], ["O", 0.598, 0.5546, 0.7503]]}, "structure_after_r2scan": {"lattice_angstrom": [[10.88, 0.0, 0.0], [0.0, 10.88, 0.0], [0.0, 0.0, 32.492]], "sites_fractional": [["Si", 0.9744, 0.9793, 0.4164], ["Si", 0.2781, 0.2819, 0.4144], ["Si", 0.0237, 0.5204, 0.4147], ["Si", 0.227, 0.7283, 0.4211], ["Si", 0.5047, 0.0495, 0.4224], ["Si", 0.733, 0.2246, 0.4136], ["Si", 0.496, 0.4729, 0.4187], ["Si", 0.7633, 0.7804, 0.4158], ["Si", 0.1281, 0.3795, 0.3746], ["Si", 0.3754, 0.1359, 0.3734], ["Si", 0.128, 0.8757, 0.379], ["Si", 0.3824, 0.6269, 0.382], ["Si", 0.6291, 0.3723, 0.3743], ["Si", 0.8742, 0.1196, 0.3737], ["Si", 0.6102, 0.8876, 0.3811], ["Si", 0.8706, 0.6282, 0.378], ["Si", 0.0011, 0.2503, 0.3347], ["Si", 0.2502, 0.0003, 0.3355], ["Si", 0.001, 0.7511, 0.3355], ["Si", 0.2572, 0.5056, 0.3352], ["Si", 0.5034, 0.2527, 0.3322], ["Si", 0.7433, 0.9967, 0.3345], ["Si", 0.4994, 0.7527, 0.3371], ["Si", 0.7524, 0.502, 0.3346], ["Si", 0.125, 0.125, 0.293], ["Si", 0.375, 0.375, 0.293], ["Si", 0.125, 0.625, 0.293], ["Si", 0.375, 0.875, 0.293], ["Si", 0.625, 0.125, 0.293], ["Si", 0.875, 0.375, 0.293], ["Si", 0.625, 0.625, 0.293], ["Si", 0.875, 0.875, 0.293], ["Si", 0.0, 0.0, 0.2511], ["Si", 0.25, 0.25, 0.2511], ["Si", 0.0, 0.5, 0.2511], ["Si", 0.25, 0.75, 0.2511], ["Si", 0.5, 0.0, 0.2511], ["Si", 0.75, 0.25, 0.2511], ["Si", 0.5, 0.5, 0.2511], ["Si", 0.75, 0.75, 0.2511], ["Si", 0.125, 0.375, 0.2093], ["Si", 0.375, 0.125, 0.2093], ["Si", 0.125, 0.875, 0.2093], ["Si", 0.375, 0.625, 0.2093], ["Si", 0.625, 0.375, 0.2093], ["Si", 0.875, 0.125, 0.2093], ["Si", 0.625, 0.875, 0.2093], ["Si", 0.875, 0.625, 0.2093], ["Si", 0.0, 0.25, 0.1674], ["Si", 0.25, 0.0, 0.1674], ["Si", 0.0, 0.75, 0.1674], ["Si", 0.25, 0.5, 0.1674], ["Si", 0.5, 0.25, 0.1674], ["Si", 0.75, 0.0, 0.1674], ["Si", 0.5, 0.75, 0.1674], ["Si", 0.75, 0.5, 0.1674], ["Si", 0.125, 0.125, 0.1256], ["Si", 0.375, 0.375, 0.1256], ["Si", 0.125, 0.625, 0.1256], ["Si", 0.375, 0.875, 0.1256], ["Si", 0.625, 0.125, 0.1256], ["Si", 0.875, 0.375, 0.1256], ["Si", 0.625, 0.625, 0.1256], ["Si", 0.875, 0.875, 0.1256], ["Si", 0.999, 0.0014, 0.0822], ["Si", 0.2502, 0.2478, 0.083], ["Si", 0.0005, 0.499, 0.0853], ["Si", 0.2484, 0.7491, 0.0849], ["Si", 0.4979, 0.0009, 0.0842], ["Si", 0.75, 0.2512, 0.0824], ["Si", 0.5014, 0.4983, 0.083], ["Si", 0.7494, 0.7509, 0.0838], ["Si", 0.1236, 0.3749, 0.0432], ["Si", 0.3708, 0.1197, 0.0403], ["Si", 0.1227, 0.8697, 0.0418], ["Si", 0.3707, 0.6214, 0.0436], ["Si", 0.6237, 0.3761, 0.0388], ["Si", 0.8757, 0.1274, 0.0389], ["Si", 0.623, 0.8755, 0.0428], ["Si", 0.874, 0.6219, 0.044], ["Si", 0.9784, 0.2826, 0.0001], ["Si", 0.2689, 0.9668, 0.0004], ["Si", 0.0227, 0.7155, 0.0032], ["Si", 0.2298, 0.5144, 0.0015], ["Si", 0.5194, 0.2218, 0.0008], ["Si", 0.7255, 0.019, 0.001], ["Si", 0.4748, 0.7675, 0.0051], ["Si", 0.7715, 0.4879, 0.9994], ["O", 0.3826, 0.3036, 0.8642], ["Si", 0.0793, 0.4029, 0.6819], ["O", 0.1461, 0.9469, 0.7212], ["O", 0.759, 0.4035, 0.6104], ["O", 0.7368, 0.4718, 0.6836], ["O", 0.9811, 0.0138, 0.56], ["Si", 0.2408, 0.8429, 0.5989], ["Si", 0.2919, 0.2642, 0.6596], ["O", 0.7225, 0.8742, 0.6865], ["O", 0.5332, 0.6975, 0.9657], ["O", 0.1553, 0.7252, 0.7512], ["O", 0.4904, 0.0002, 0.5623], ["O", 0.8638, 0.7382, 0.52], ["O", 0.5789, 0.501, 0.4596], ["Si", 0.1082, 0.548, 0.8474], ["O", 0.7286, 0.5617, 0.957], ["Si", 0.7169, 0.7401, 0.5089], ["O", 0.6207, 0.0345, 0.7538], ["O", 0.8751, 0.3859, 0.987], ["O", 0.6945, 0.1592, 0.8583], ["O", 0.3426, 0.2203, 0.6142], ["Si", 0.7393, 0.8389, 0.6391], ["Si", 0.8929, 0.3616, 0.4818], ["O", 0.6622, 0.859, 0.5314], ["O", 0.0123, 0.9665, 0.9049], ["O", 0.8405, 0.4603, 0.7574], ["O", 0.5691, 0.2347, 0.6026], ["O", 0.9668, 0.5439, 0.8281], ["O", 0.9503, 0.5853, 0.5801], ["O", 0.2193, 0.1445, 0.6778], ["O", 0.591, 0.3847, 0.5306], ["O", 0.287, 0.7767, 0.8152], ["O", 0.5645, 0.8931, 0.8445], ["O", 0.9394, 0.1603, 0.8521], ["Si", 0.1467, 0.3088, 0.7663], ["O", 0.6501, 0.3066, 0.7251], ["Si", 0.6077, 0.6151, 0.9334], ["O", 0.0292, 0.3401, 0.7952], ["O", 0.4904, 0.7453, 0.5739], ["O", 0.8995, 0.0839, 0.7126], ["Si", 0.652, 0.4871, 0.5032], ["O", 0.1222, 0.6238, 0.4301], ["Si", 0.236, 0.7381, 0.5152], ["O", 0.862, 0.3109, 0.9012], ["O", 0.9889, 0.4453, 0.4562], ["O", 0.0112, 0.038, 0.4605], ["O", 0.3265, 0.6292, 0.5303], ["O", 0.3833, 0.3793, 0.4308], ["Si", 0.3852, 0.6394, 0.5771], ["O", 0.8739, 0.8738, 0.4286], ["O", 0.2465, 0.8494, 0.5478], ["O", 0.7957, 0.1751, 0.6489], ["O", 0.3856, 0.6228, 0.7624], ["O", 0.5545, 0.1092, 0.6718], ["Zr", 0.8461, 0.5415, 0.6341], ["O", 0.2029, 0.0077, 0.9574], ["O", 0.3539, 0.0691, 0.7382], ["Si", 0.4055, 0.3089, 0.8154], ["Si", 0.214, 0.0785, 0.7228], ["Si", 0.7109, 0.4443, 0.7318], ["O", 0.2617, 0.7772, 0.4679], ["O", 0.8621, 0.8964, 0.6189], ["Si", 0.5422, 0.752, 0.859], ["O", 0.1253, 0.4293, 0.8771], ["O", 0.6255, 0.1348, 0.4324], ["Zr", 0.0461, 0.1094, 0.5138], ["Zr", 0.3963, 0.383, 0.919], ["O", 0.4778, 0.4355, 0.8055], ["Si", 0.9283, 0.1546, 0.6698], ["Si", 0.0765, 0.8536, 0.7526], ["Zr", 0.4623, 0.0676, 0.6194], ["O", 0.4059, 0.7317, 0.8806], ["O", 0.7997, 0.0004, 0.8], ["Si", 0.5626, 0.8732, 0.5682], ["O", 0.746, 0.6936, 0.6312], ["Zr", 0.9475, 0.9748, 0.8359], ["O", 0.196, 0.3758, 0.6518], ["Si", 0.9879, 0.9636, 0.6068], ["Zr", 0.6717, 0.2986, 0.651], ["Zr", 0.0447, 0.2733, 0.898], ["Zr", 0.6181, 0.0481, 0.8162], ["Si", 0.2682, 0.7693, 0.8645], ["O", 0.0492, 0.245, 0.9579], ["O", 0.3759, 0.8681, 0.9871], ["O", 0.3877, 0.2418, 0.5198], ["O", 0.3273, 0.9401, 0.6223], ["O", 0.0967, 0.8617, 0.6104], ["O", 0.1995, 0.5517, 0.8075], ["O", 0.8532, 0.8434, 0.8623], ["O", 0.2817, 0.6999, 0.6077], ["O", 0.6231, 0.9015, 0.6139], ["O", 0.2356, 0.2103, 0.4564], ["O", 0.805, 0.3514, 0.8244], ["Si", 0.9693, 0.6638, 0.5414], ["O", 0.5277, 0.5036, 0.9153], ["O", 0.7706, 0.9584, 0.9575], ["O", 0.1312, 0.1673, 0.7522], ["O", 0.9698, 0.2773, 0.5131], ["O", 0.1384, 0.405, 0.7282], ["O", 0.8088, 0.2753, 0.453], ["O", 0.4042, 0.2952, 0.6908], ["O", 0.7041, 0.739, 0.4599], ["O", 0.4918, 0.1944, 0.7988], ["O", 0.0115, 0.0761, 0.6382], ["O", 0.4252, 0.5026, 0.5896], ["Zr", 0.8695, 0.8542, 0.9219], ["O", 0.9334, 0.8356, 0.7411], ["O", 0.0748, 0.9125, 0.7992], ["Si", 0.2564, 0.6683, 0.7821], ["O", 0.2339, 0.8995, 0.8848], ["Si", 0.91, 0.4294, 0.8004], ["O", 0.2218, 0.0749, 0.5185], ["O", 0.7998, 0.4636, 0.5003], ["O", 0.277, 0.3123, 0.7902], ["O", 0.0943, 0.6845, 0.5188], ["O", 0.1285, 0.6185, 0.9892], ["Si", 0.3255, 0.1407, 0.4907], ["Si", 0.5079, 0.5661, 0.7846], ["Si", 0.1596, 0.0037, 0.9102], ["O", 0.986, 0.2864, 0.6798], ["O", 0.1694, 0.137, 0.8894], ["O", 0.0012, 0.5197, 0.6675], ["O", 0.4222, 0.0508, 0.4654], ["O", 0.6423, 0.7102, 0.8955], ["O", 0.624, 0.1218, 0.988], ["O", 0.4626, 0.2643, 0.9568], ["O", 0.9609, 0.7521, 0.9593], ["Si", 0.8138, 0.2461, 0.8598], ["O", 0.6482, 0.62, 0.5258], ["O", 0.2789, 0.4577, 0.9582], ["Zr", 0.4577, 0.3331, 0.5666], ["Zr", 0.795, 0.9568, 0.7344], ["Zr", 0.5033, 0.169, 0.7276], ["O", 0.1546, 0.6715, 0.8731], ["O", 0.5562, 0.6602, 0.82], ["O", 0.6148, 0.543, 0.7511]]}, "definitions": "The barrier for holes is the channel's valence edge less the insulator's, and that for electrons is the insulator's conduction edge less the channel's. By our own rule, the glass's valence edge passes over one filled level for every 20 anions, which in oxides usually puts it 0.2 to 0.7 eV under the highest, and with nitrogen can put it further. Its conduction edge passes over up to as many empty levels that are spread over fewer than ten atoms.", "run_times": ["r²SCAN and HSE06 on the channel's crystal in our DFT code (8 atoms): 26 s on 16 vCPUs (Intel Xeon).", "melt, quench and vibrations of the glass with PET-MAD, 6 runs (111 atoms): 1,100 to 2,789 s each on 4 vCPUs (AMD EPYC, Intel Xeon).", "r²SCAN relaxation of the glass in our DFT code, 6 runs (111 atoms): 137 to 367 s each on 16 vCPUs (AMD EPYC, Intel Xeon).", "levels of the glass in our DFT code, once with HSE06 and twice with dielectric-dependent PBE0, 6 runs (111 atoms): 236 to 490 s each on 16 vCPUs (AMD EPYC, Intel Xeon).", "melt and quench of the insulator on the channel with PET-MAD, 10 runs (224 atoms): 1,197 to 2,901 s each on 16 vCPUs (AMD EPYC, Intel Xeon).", "r²SCAN relaxation of the stack in our DFT code, 10 runs (224 atoms): 91 to 194 s each on 16 vCPUs (AMD EPYC, Intel Xeon)."]}